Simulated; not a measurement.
{"formula": "Fr2US4", "space_group": "I4/mmm", "property": "refractive index and optical absorption", "method": {"name": "r²SCAN+rVV10 by independent particles, moved to HSE06's gap, without excitons, local fields, phonons or spin–orbit coupling", "program": "dft", "known_error": "In our tests on 54 crystals with direct gaps over 1.2 eV, it missed the refractive index measured below the gap by 3% on average, while Abbe numbers were about a quarter too high, and absorption near the edge was often only half the measured."}, "notes": ["With an empty 5f shell, the real absorption can begin far under HSE06's gap. UO₃'s begins about 1 eV under it (Wei et al., Chem. Sci. 16, 6744, 2025), and uranyl salts absorb from 2.5 eV (Skrodzki et al., Sci. Rep. 8, 11629, 2018), though our HSE06 gives UO₂F₂ a gap of 5.0 eV. If p, d or f levels of uranium form a band edge, spin–orbit coupling mixes them, which can brighten a weak or forbidden transition, though not one that parity forbids, and can shrink the spread between polarisations. r²SCAN+rVV10 misplaces the f levels of uranium, so the transitions from or to them are unreliable.", "The onsets share the error of HSE06's gap. In our three tests on gaps that end in an empty f level, HSE06 without spin–orbit coupling lay 0 to 1.1 eV above the measured optical gap.", "Coordinates of k are in the reciprocal axes of the conventional cell.", "The remaining notes are on the crystal's structure and ground state.", "Nearly all the compounds of Fr from which the hull is built are copies of like elements' compounds, so a missing competing phase is likelier than usual.", "The ground state's two gaps alone don't show whether spin–orbit coupling has inverted the bands.", "With spin–orbit coupling a gap in r²SCAN+rVV10 is usually too narrow, unless the bands are inverted, so it needn't be nearer the real one than the gap without."], "caution": "Some of these results are doubtful; see the notes after them.", "values": {"refractive_index_at_long_wavelengths": 2.59, "electronic_permittivity": 6.74, "refractive_index_at_589_nm": 2.05, "refractive_index_at_589_nm_by_polarisation": {"across c": 1.52, "along c": 3.11}, "birefringence_at_long_wavelengths": 0.251, "birefringence_at_589_nm": 1.592, "abbe_number": null, "onset_of_direct_absorption_at_1_per_μm_eV": 1.39, "onset_above_band_gap_eV": 0.02, "onset_of_direct_absorption_at_10_per_μm_eV": 1.51, "direct_absorption_at_589_nm_per_μm": 16, "efficiency_of_an_ideal_solar_cell_0.5_μm_thick_by_direct_absorption_percent": 33.0}, "structure": {"cell": {"a": 5.212, "c": 17.478}, "sites": [["Fr", "4e", 0, 0, 0.3487], ["U", "2a", 0, 0, 0], ["S", "4c", 0, 0.5, 0], ["S", "4e", 0, 0, 0.14]], "relaxed_in": "r²SCAN+rVV10", "starting_structure": "a guess, made by putting other elements into another crystal's structure, with its cell estimated from like compounds, by learned potentials and a fit to DFT's volumes"}, "ground_state": {"method": "r²SCAN+rVV10", "program": "dft", "energy_above_hull_meV_per_atom": 0, "magnetic_order": "none"}, "notes_on_the_results": {"notes": ["Every transition is moved up by 0.62 eV, which makes the least direct gap 1.38 eV, as in HSE06. That is also its band gap.", "The transition across r²SCAN+rVV10's least direct gap, at the zone-boundary point k = (0.5, 0.5, 0), is forbidden or nearly so: its Kane energy 2|p|²/m is under 0.01 eV. The first transition at that point whose mean Kane energy is 1 eV or more lies 0.05 eV higher.", "Some polarisation reaches 1 per μm at 1.39 eV, and at 2.10 eV all of them do, a spread of 0.72 eV. By axis, it is first reached at 1.39 eV across c and 2.10 eV along c.", "Up to 8 eV, the mean ε₂, smoothed by 0.1 eV, has peaks of 8.2 at 1.7 eV, 3.5 at 2.3 eV, 5.7 at 5.0 eV and 6.1 at 5.5 eV.", "Light of 589 nm lies above the direct gap, so the index there is the real part of a complex one, which we haven't tested and which can change fast with the wavelength. The mean index rises by 0.0939 from 656 to 486 nm, for an Abbe number of 11.3, which doesn't count, since the crystal absorbs at or near those wavelengths.", "The mean indices, the absorption, its onsets and the efficiency are from n and k averaged over the three principal polarisations, whose permittivities are the eigenvalues of the complex tensor. The electronic permittivity is the mean of those eigenvalues in the static limit, and so needn't be the mean index squared. At 589 nm the three polarisations have indices of 1.52, 1.52 and 3.11, and coefficients 4πk/λ of 24, 24 and 1.1 per μm. Where the polarisations differ much, a real film or powder can be far from their mean, depending on its grains' size and orientation.", "Sunlight (AM1.5G) offers 33.8 mA/cm² above the band gap of 1.38 eV, of which a film 500 nm thick on a mirror, with no reflection at its front, absorbs 33.2. With only the radiative loss of a perfect absorber with that gap, a film's efficiency would be 33.0%.", "Spin–orbit coupling, which is left out, narrows the least direct gap by 0.40 eV, and may move the onsets by as much. A solar cell's efficiency could be far from this one.", "The remaining notes are on the crystal's structure and ground state.", "At its size, the gap in r²SCAN+rVV10 is typically 20 to 40% too narrow, by our tests, and can be under half the real one."]}, "run_times": {"this_property": ["HSE06 single point with band energies (7 atoms, 75 k-points, bands at 5 k-points): 2.8 min on 16 vCPUs (AMD EPYC).", "r²SCAN+rVV10 single point with independent-particle optics, 2 runs (7 atoms, 147 k-points): 21 s (1 k-point for the optics, 25 empty bands) and 80 s (54 empty bands, k·p interpolation between the k-points) on 4 vCPUs (AMD EPYC).", "Together these used 51 vCPU-minutes."]}}